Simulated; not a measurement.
{"formula": "Y2Mg3Ag2", "space_group": "C2/m", "property": "relaxed structure and formation energy", "method": {"name": "r²SCAN", "program": "dft", "known_error": "On alloys and other crystals with few anions or none in our tests, it missed measured formation enthalpies by 0.05 eV per atom and volumes by 1.5% on average. Its competing phases and elements may have used any of our builds. Put on one zero, their energies agreed within 0.13 meV per atom in nine of ten, but about one magnetic run in fifty ended in another state."}, "notes": ["A learned potential took the relaxation's first steps, and DFT finished it. No distortion of lower symmetry was looked for, except any that an order of spins or orbitals brings, so the crystal may be unstable against one.", "The hull is built from a list of measured and predicted phases of these elements, in the same method. Most of those were relaxed by a learned potential and then loosely by DFT, which in a few left the potential's cell as it was.", "In our tests the cohesive energies of 22 transition metals missed by 0.4 eV per atom on average, and a compound carries its elements' errors in proportion.", "The states at the Fermi level are averaged over about 0.1 eV.", "A label such as Mg1 counts that element's sites, in the structure's order.", "The formation energy is relative to hcp Y (ferromagnetic in r²SCAN, unlike the real metal; the moments lower that metal by about 40 meV per Y atom), hcp Mg and fcc Ag."], "structure": {"cell": {"a": 10.685, "b": 4.167, "c": 7.563, "beta": 97.06}, "sites": [["Y", "4i", 0.3731, 0, 0.6482], ["Mg", "2a", 0, 0, 0], ["Mg", "4i", 0.3126, 0, 0.1313], ["Ag", "4i", 0.0886, 0, 0.6528]], "relaxed_in": "r²SCAN", "before_relaxation": {"source": "a calculated one from the Alexandria database", "space_group": "C2/m", "cell": {"a": 10.643, "b": 4.303, "c": 7.442, "beta": 96.86}, "sites": [["Y", "4i", 0.3747, 0, 0.6494], ["Mg", "2a", 0, 0, 0], ["Mg", "4i", 0.3108, 0, 0.1327], ["Ag", "4i", 0.0903, 0, 0.6547]]}}, "values": {"formation_energy_eV_per_atom": -0.195, "energy_above_hull_meV_per_atom": 55, "cohesive_energy_eV_per_atom": 2.93, "band_gap_eV": 0.0, "states_at_fermi_level_per_eV_per_atom": 0.69, "unenhanced_sommerfeld_coefficient_mJ_per_K2_per_mol_of_atoms": 1.63, "density_g_per_cm3": 4.64, "volume_Å3_per_atom": 23.87, "magnetic_order": "none", "dimensions_of_bonding": 3, "is_polar": false, "nearest_neighbours_Å": {"Mg–Ag": 2.77, "Y–Ag": 3.04}, "neighbours": {"Y": "5 Ag (1 at 3.04, 2 at 3.10 and 2 at 3.15 Å), 7 Mg at 3.45 to 3.88 Å and 3 Y (1 at 3.72 and 2 at 3.85 Å)", "Mg1": "2 Ag at 2.90 Å, 6 Mg (4 at 3.14 and 2 at 3.37 Å) and 4 Y at 3.52 Å [distorted cuboctahedron]", "Mg2": "2 Ag at 2.77 Å (97° apart), 5 Mg (2 at 3.07, 2 at 3.14 and 1 at 3.37 Å) and 5 Y at 3.45 to 3.88 Å", "Ag": "3 Mg (2 at 2.77 and 1 at 2.90 Å), 1 Ag at 2.80 Å and 5 Y (1 at 3.04, 2 at 3.10 and 2 at 3.15 Å)"}, "lowest_mixture_of_other_formulas": [{"formula": "YMgAg", "space_group": "P-62m", "share_of_atoms": 0.662, "formation_energy_eV_per_atom": -0.284, "structure_is_from": "the Materials Project"}, {"formula": "Y5Mg16Ag5", "space_group": "Cmcm", "share_of_atoms": 0.338, "formation_energy_eV_per_atom": -0.183, "structure_is_by_analogy": true}], "energy_above_that_mixture_meV_per_atom": 55}, "notes_on_the_results": {"notes": ["Another structure of this formula, one from Alexandria in space group C2/m too but with its atoms arranged differently, lies 44 meV per atom below the crystal. That structure has a formation energy of −0.239 eV per atom and 23.2 Å³ per atom, and is listed with 7 atoms in its primitive cell. On its own mesh of k-points, that structure's gap is zero in r²SCAN.", "No lower state came from starting with parallel or opposed spins."]}, "run_times": {"relaxation_and_ground_state": ["The learned potential PET-MAD, first guess at the structure, which DFT may not use (7 atoms): 13 s on 4 vCPUs (AMD EPYC).", "r²SCAN single point, 9 runs (7 atoms): from 8 s (200 k-points, light settings) to 27 s (200 k-points, spin-polarised, light settings) on 4 vCPUs, summing to 2.3 min.", "r²SCAN single point, 5 runs: from 5 s (7 atoms, 576 k-points) to 25 s (14 atoms, 120 k-points, spin-polarised, light settings) on 16 vCPUs, summing to 77 s.", "r²SCAN relaxation, 2 runs (7 atoms): 19 s (240 k-points, 7 steps) and 20 s (576 k-points, 4 steps) on 16 vCPUs (Intel Xeon).", "r²SCAN single point with band energies (7 atoms, 288 k-points, bands at 353 k-points): 15 s on 16 vCPUs (Intel Xeon).", "Together these used 45 vCPU-minutes."]}}